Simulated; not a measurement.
{"formula": "Fe2Pd9Sn", "space_group": "P4/mmm", "property": "orbital make-up of the electronic states", "method": {"name": "r²SCAN, with Löwdin's projections of the states", "program": "our DFT code", "known_error": "In our tests on 61 crystals, our DFT code and VASP agreed within 0.05 eV on a centre and 1 point on a share nine times in ten, but another choice of orbitals often changes a share by 10 to 60% of itself, and typically moves a centre by 0.1 eV, or by 0.3 for an early metal's d and 0.7 for a metal's p."}, "notes": ["Our DFT code projects the states on free atoms' orbitals, made orthogonal by Löwdin's method, and our own script averages over energy, so counts and shares are approximate.", "A shell's centre is the mean energy of the middle 80% of its filled states, over all its element's atoms, and its marks are the means around their 10% and 90% points. Its count includes its share of the bonds, so a formally empty shell has one too.", "Energies are from the Fermi level, and states are counted down to −12 eV, or −17 for Sn 5s and Sn 5p. A shell may have gaps between its marks, so its centre is a mean and needn't be a level. Weight in a distant band can pull a mark far out, and the centre too.", "Densities of states are of both spins, and are converged to about 5%, except beside narrow peaks and in dips. Those at the Fermi level are averaged over about 0.1 eV, so beside a steep edge they take in its tail.", "The rest of the states lies in shells that aren't named, such as most elements' outer s, or in no orbital, as between the atoms. Most metals' empty p shells aren't projected on, so their neighbours' counts and shares take in part of that weight.", "These states are calculated without spin–orbit coupling, which would split Sn 5p.", "The remaining notes are on the crystal's structure and ground state.", "r²SCAN puts the magnetic metals Cr, Fe and Co too low in energy beside many of their compounds, so one that has been made can seem unstable, most of all where that element is among its competing phases.", "r²SCAN can give a metal moments that are too large, or that the real one lacks, and can choose the wrong order."], "caution": "The crystal's structure or ground state is in some doubt; see the notes after the results.", "values": {"filled_shells": {"Fe 3d": {"electrons_per_atom": 6.3, "centre_eV": -4.14, "lower_mark_eV": -5.5, "upper_mark_eV": -1.4}, "Pd 4d": {"electrons_per_atom": 9.3, "centre_eV": -2.9, "lower_mark_eV": -4.9, "upper_mark_eV": -1.0}, "Sn 5s": {"electrons_per_atom": 1.4, "centre_eV": -7.76, "lower_mark_eV": -9.7, "upper_mark_eV": -1.1}, "Sn 5p": {"electrons_per_atom": 2.4, "centre_eV": -4.32, "lower_mark_eV": -6.1, "upper_mark_eV": -1.3}}, "states_at_the_fermi_level_per_eV_per_atom": 0.46, "mean_states_per_eV_per_atom_in_ranges_from_the_fermi_level": {"−1.5 to 0 eV": 1.05, "−0.3 to 0 eV": 0.67, "0 to 0.3 eV": 0.44, "0 to 1.5 eV": 0.68}, "shares_at_the_fermi_level_percent": {"Pd 4d": 67, "Fe 3d": 9, "Sn 5p": 4, "Sn 5s": 2, "the rest": 18}, "states_at_the_fermi_level_per_eV_per_atom_of_its_element": {"Fe 3d": 0.25, "Pd 4d": 0.41, "Sn 5s": 0.091, "Sn 5p": 0.23}}, "structure": {"cell": {"a": 3.922, "c": 11.659}, "sites": [["Fe", "2g", 0, 0, 0.3377], ["Pd", "1c", 0.5, 0.5, 0], ["Pd", "2e", 0, 0.5, 0.5], ["Pd", "2h", 0.5, 0.5, 0.3378], ["Pd", "4i", 0, 0.5, 0.1761], ["Sn", "1a", 0, 0, 0]], "relaxed_in": "r²SCAN", "starting_structure": "a calculated one from the Alexandria database"}, "ground_state": {"method": "r²SCAN", "program": "our DFT code", "energy_above_hull_meV_per_atom": 17, "magnetic_order": "ferromagnetic", "kind_of_order_is_decided_in_this_method": false}, "notes_on_the_results": {"notes": ["Within 1.5 eV of the Fermi level the density of states, per eV and atom and averaged over about 0.1 eV, is highest (1.93) at the lower end of that range. Within 1.5 eV of the Fermi level it is lowest (0.35) at the upper end of that range.", "The remaining notes are on the crystal's structure and ground state.", "The magnetic order is undecided, since the lowest states are too close to rank with confidence."]}, "run_times": {"this_property": ["Our DFT code, r²SCAN single point with density of states (12 atoms, 243 k-points, 1,734-point k-mesh for the density of states, spin-polarised): 54 s on 16 vCPUs (AMD EPYC)."]}}